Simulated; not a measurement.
{"title": "HCl breaking the Ge–Ge chain bond of (*Ge)(*GeH)GeCl₂, on Ge(110), with one H on each top Ge atom (after 1 HCl)", "sort": "cleavage of a chain bond", "process": "chemical etching, by neutral molecules or atoms in a vacuum, with no ions, light or solvent", "equation": "(*Ge)(*GeH)GeCl₂ + HCl(g) → (*Ge)GeCl₃ + *GeH₂", "notation": "A star marks an atom that is bound to the rest of the solid, a dot a dangling bond, and (g) one molecule or atom in the gas.", "surface": "Ge(110), with one H on each top Ge atom. On the reacting Ge atom, Cl took the place of H. The surface had already been through (*Ge)(*GeH)₂GeCl + HCl(g) → (*Ge)(*GeH)GeCl₂ + *GeH₂. Each earlier step gave the lowest such product that a search found, whatever its barrier.", "molecules": ["HCl, hydrogen chloride"], "series": [{"series": "A molecule breaks one of a surface atom's bonds (the proton's relay: none; the surface: Ge(110), with one H on each top Ge atom; the site: 1; the bond: to *GeH (a chain bond); the atom's end groups: Cl₂; the atom's bonds to the solid: 2; the earlier steps: 1 × HCl)", "what_changes": "the etchant", "here": "HCl"}, {"series": "A molecule breaks one of a surface atom's bonds (the etchant: HCl; the proton's relay: none; the surface: Ge(110), with one H on each top Ge atom; the site: 1; the atom's end groups: Cl₂; the atom's bonds to the solid: 2; the earlier steps: 1 × HCl; the kind of bond: one to the solid)", "what_changes": "the bond", "here": "to *GeH (a chain bond)"}, {"series": "A molecule breaks one of a surface atom's bonds (the etchant: HCl; the proton's relay: none; the atom's end groups: Cl₂; the atom's bonds to the solid: 2; the earlier steps: 1 × HCl; the kind of bond: one to the solid)", "what_changes": "the surface and its site, and where an atom has unlike bonds the one that breaks", "here": "Ge(110), with one H on each top Ge atom; site 1; (*Ge)(*GeH)GeCl₂; bond to *GeH (a chain bond)"}, {"series": "A molecule breaks one of a surface atom's bonds (the etchant: HCl; the proton's relay: none; the surface: Ge(110), with one H on each top Ge atom; the site: 1; the atom's end groups at first: Cl; the kind of bond: one to the solid; the earlier steps' gas: HCl)", "what_changes": "the number of earlier steps on that atom, and where an atom has unlike bonds the one that breaks", "here": "1, (*Ge)(*GeH)GeCl₂, bond to *GeH (a chain bond)"}, {"series": "A molecule breaks one of a surface atom's bonds (the etchant: HX; the proton's relay: none; the surface: Ge(110), with one H on each top Ge atom; the site: 1; the bond: to *GeH (a chain bond); the atom's end groups: X₂; the atom's bonds to the solid: 2; the earlier steps: 1 × HX)", "what_changes": "the halogen X", "here": "Cl"}], "method": {"slab": "The slab was cut from the bulk crystal, with 5 atomic layers and an H-capped back. The lowest layer and its H are held. For this record DFT relaxed all but the 24 held atoms of the slab's 86 (Ge₆₀H₂₄Cl₂), in a periodic cell of 12.00 by 11.31 Å at 90° (1.36 nm²) that is 27.5 Å high. The cell's sides and the held atoms' places were set beforehand, with our DFT code, another plane-wave PAW code.", "dft": "Plane-wave PAW DFT in VASP 6.6.1, with a cutoff of 500 eV, a 2×2 mesh of k-points shifted from Γ by 0.5 and 0.5 of a step, Gaussian smearing of 0.01 eV and a dipole correction. Each gas is one molecule in a box, at the same cutoff. The PAW datasets are VASP's Cl_h, Ge_GW, Ge_d and H_GW, whose projectors are applied in real space on slabs. Of an element's two, the one with the d shell as valence is for its atoms in the bonds that the search named, those that leave, those bound to N, O or F before the step, and a gas's. Structures were converged on r²SCAN+rVV10's own forces, to 0.045 eV/Å unless a doubt says otherwise, by our optimiser, in which a learned potential only chooses the next point. Each energy is then a single point from a fresh start, with its total moment held at a whole number. Where a closed shell on a slab had orbitals that polarise easily, or a narrow gap, a start with opposed moments was tried too, and a triplet if that won, if the gap was narrow or, in r²SCAN+rVV10, if one atom had filled and empty levels close together. A molecule with a small gap was tried at other total moments. Other methods began from r²SCAN+rVV10's moments, and on a slab kept an open shell's total. The lowest state is given, and that search can miss a lower one. The values in HSE06-D3(BJ), rev-vdW-DF2 and RPBE are such single points on r²SCAN+rVV10's structures, and not those methods' own minima or saddles. RPBE has no dispersion term, so can put a state that dispersion binds, as it does a large adsorbed molecule, far too high. Short launches in RPBE start each run, seed its spins, and print the charges of r²SCAN+rVV10's orbitals, which they then hold still. Their energies and forces, of which VASP can warn, aren't used. HSE06's exact exchange is on VASP's coarser grid (PRECFOCK = Fast), which by an estimate puts about 1% of such cases off by 0.02 to 0.05 eV, or over 10% of a small value.", "search": "Paths were searched with the potential PET-MAD (PET-MAD-S 1.6, learned from r²SCAN without spin), with D3(BJ) added. From 1 choice of reacting atoms it relaxed 115 poses with the bonds half made, tried to climb from 9 of them to saddles, and drove the bonds from 26 other starts, and found 1 path. One of the lowest paths was then tried in DFT. Each saddle has a negative curvature in DFT, and was followed down on both sides. A lower path, or another reaction altogether, may exist. Any barrier between the gas and the path's start wasn't searched for in DFT. Beside those counts, a second search from 26 new starts, with another learned potential, offered DFT no further path. The lowest product was also sought by a second search, from new starts. DFT also relaxed an adsorbed form that an earlier search had met on this surface, for this step or another. That gave the adsorbed complex.", "clusters": "A value “on a cluster” is the slab's in HSE06-D3(BJ), plus the named method's less HSE06-D3(BJ)'s on H17Cl3Ge11, which is cut from each structure around the reacting atoms, with H on its 14 cut bonds. A gas is its own cluster. Those runs are PySCF's, all-electron and scalar-relativistic (X2C), with density fitting and no counterpoise correction. The functionals are in x2c-TZVPPall with added diffuse functions, and the VV10 and rVV10 terms are evaluated on densities that were converged without them. Whatever the cluster leaves out, such as most of a molecule's binding by dispersion, stays the hybrid's. In six steps of deposition, ωB97M-V's values on a cluster lay a mean 0.07 eV (6%) from its values on the whole slab in our DFT code, mostly binding more, and 0.19 eV (25%) for one adsorption.", "zero_point_terms": "They are harmonic, from the vibrations of 11 atoms at and around the reacting bonds, with all the others held. DFT's are from central differences of 0.03 Å, which soften the turning of an X–H, so that a free H₂'s or HF's reads up to about 200i cm⁻¹. "}, "known_errors": ["Where 17 saddles from the same search were set against experiments, mostly for small molecules on silicon and metals, r²SCAN+rVV10's energy from the gas was off by 0.38 eV on average (70% of their mean size), and too low in 16. Against seven measured activation energies of eliminations from silanes, halodisilanes and germanes in the gas, r²SCAN+rVV10 with zero-point terms was off by 0.18 eV on average (8%), and missed our mark on the changes between like reactions (0.28 eV off, or about 100% of their mean size). On those molecules ωB97M-V (7%) and CCSD(T) (5%) met our marks. The highest step of one atom's removal didn't predict the measured activation energies of eight whole etches of Si and SiO₂, and missed our mark. Three of those, all by halogens or their atoms, had a stage for which no path to a stable product was found, and the other five were off by 0.8 eV on average (about 80%). These checks, and any counts of repeated searches, are from calculations in our DFT code, another code. The quickest 26 of 28 steps that were searched afresh in both codes had the same sort of outcome, though in one a search found only a part of the path. Their r²SCAN+rVV10 barriers and other energies differed by a mean 0.018 eV (under 2%), and by at most 0.05 eV but for two reaction energies (0.13 and 0.28 eV), whose searches probably found different products. The other 2 weren't compared.", "In a random 44 steps with a whole barrier, a harder search from another seed moved that by a mean 0.04 eV (3%), and lowered no highest saddle by over 0.05 eV, but in two it found only a barrier 0.3 or 0.5 eV (5 or 48%) higher. Of eight with a partial or stray path, it lowered one by 1.05 eV (75% of those barriers' mean). Of 11 with no barrier, it gave a saddle in one. ", "Energies are electronic ones, extrapolated to no smearing, with no zero-point, thermal or entropy terms and no spin–orbit coupling. They hold for this slab and coverage, and the slab's size wasn't varied for this case.", "A surface that earlier steps prepared may not be in its lowest form. ", "An earlier step can leave the site far uphill, by up to 4 eV on diamond and SiC and about 1 eV on H-ended (110) faces of Si and Ge. The next step can relieve that strain, which may then be half or more of its reaction energy."], "doubts": ["Some of these results are doubtful; see the notes after them."], "reacting_bonds": {"mechanism_searched": "The reacting Ge atom gains Cl, and the Ge atom from which it parts gains H.", "site_and_mechanism": "directly", "bonds_to_form": ["Ge49–Cl87", "Ge55–H88"], "bonds_to_break": ["Cl87–H88", "Ge49–Ge55"]}, "outcome": "One saddle was found on the path.", "values": [{"quantity": "barrier, for a later part of the step, with further reactions", "definition": "The energy of the saddle less that of the adsorbed complex. The path itself starts 0.39 eV above the latter, and no barrier between those two was calculated. It isn't that of the equation as written, since other bonds have changed too (in the saddle, Ge45–Ge49 parted or parting).", "eV": {"r²SCAN+rVV10": 1.54, "HSE06-D3(BJ)": 1.75, "rev-vdW-DF2": 1.09, "RPBE": 0.84, "ωB97M-V on a cluster": 1.85}, "agreement": "The slab's 3 methods with dispersion span 0.66 eV, or 43% of r²SCAN+rVV10's value.", "zero_point_term_to_add_eV": {"r²SCAN+rVV10": -0.1}}, {"quantity": "saddle's energy from the gas, for a later part of the step, with further reactions", "definition": "The energy of the saddle less that of the reactants apart. It's negative where the saddle lies below the gas's level. It isn't that of the equation as written, since other bonds have changed too (in the saddle, Ge45–Ge49 parted or parting).", "eV": {"r²SCAN+rVV10": 1.24, "HSE06-D3(BJ)": 1.44, "rev-vdW-DF2": 0.79, "RPBE": 0.82, "ωB97M-V on a cluster": 1.58}, "agreement": "The slab's 3 methods with dispersion agree on the sign, and span 0.65 eV, or 52% of r²SCAN+rVV10's value. RPBE, without dispersion, has the same sign as r²SCAN+rVV10.", "zero_point_term_to_add_eV": {"r²SCAN+rVV10": -0.06}}, {"quantity": "reverse barrier, for a part of the step, with further reactions", "definition": "The energy of the saddle less that of the path's end. It isn't that of the equation as written, since other bonds have changed too (in the saddle, Ge45–Ge49 parted or parting; in the path's end, Ge45–Ge49 parted).", "eV": {"r²SCAN+rVV10": 1.17, "HSE06-D3(BJ)": 1.23, "rev-vdW-DF2": 0.98, "RPBE": 0.75, "ωB97M-V on a cluster": 1.33}, "agreement": "The slab's 3 methods with dispersion span 0.25 eV, or 21% of r²SCAN+rVV10's value.", "zero_point_term_to_add_eV": {"r²SCAN+rVV10": -0.08}}, {"quantity": "adsorption energy", "definition": "The energy of the adsorbed complex less that of the reactants apart. It's negative where the gas binds, before it reacts. Only places near the reacting sites were searched.", "eV": {"r²SCAN+rVV10": -0.3, "HSE06-D3(BJ)": -0.31, "rev-vdW-DF2": -0.3, "RPBE": -0.01, "ωB97M-V on a cluster": -0.27}, "agreement": "The slab's 3 methods with dispersion agree on the sign, and span 0.01 eV, or 3% of r²SCAN+rVV10's value.", "zero_point_term_to_add_eV": {"r²SCAN+rVV10": 0.04}}, {"quantity": "reaction energy, with further reactions", "definition": "The energy of the path's end less that of the reactants apart. It's negative where the step releases energy. The product is the minimum in which this path ends, and may not be the lowest. It isn't that of the equation as written, since other bonds have changed too (in the path's end, Ge45–Ge49 parted).", "eV": {"r²SCAN+rVV10": 0.07, "HSE06-D3(BJ)": 0.21, "rev-vdW-DF2": -0.18, "RPBE": 0.07, "ωB97M-V on a cluster": 0.25}, "agreement": "The slab's 3 methods with dispersion disagree on the sign, and span 0.39 eV. RPBE, without dispersion, has the same sign as r²SCAN+rVV10.", "zero_point_term_to_add_eV": {"r²SCAN+rVV10": 0.02}}, {"quantity": "reaction energy to the lowest product found", "definition": "The same equation's energy, to the lowest product of a separate search over sites and conformers, which a learned potential proposed and DFT relaxed. No path to that product was calculated. This case's series take this value. Its route or site: directly. In it Ge49 is bonded to Cl85, Cl84, Cl87 and Ge45; Ge55 is bonded to H78, H88, Ge53 and Ge38; Cl87 is bonded to Ge49; H88 is bonded to Ge55.", "eV": {"r²SCAN+rVV10": 0.66, "HSE06-D3(BJ)": 0.72, "rev-vdW-DF2": 0.66, "RPBE": 1.16}, "agreement": "The slab's 3 methods with dispersion agree on the sign, and span 0.06 eV, or 9% of r²SCAN+rVV10's value. RPBE, without dispersion, has the same sign as r²SCAN+rVV10."}], "notes": ["No rate is given, since the barrier or the vibrations that were calculated don't support one."], "states": {"about": "All of these are r²SCAN+rVV10's, unless a key names another method. An atom's number is its place in the cell, and a bonded neighbour is any atom within about 1.3 times the sum of the covalent radii, which at a saddle can be a mere contact. Energies count from the surface before the step, with any arriving gas far away. An imaginary wavenumber is from DFT's curvature along a direction that the optimiser's model gave, so its size is roughly a lower limit. Stiff vibrations are the harmonic ones above 1300 cm⁻¹, of the atoms around the reacting bonds alone. A slab's gap and edges are those of the whole thin slab at its k-points, surface states and underside included, so they aren't the material's own. Those points omit Γ, so they can overstate even the slab's gap, and serve only to compare states. Where a molecule has no bound empty level, its LUMO is a state of its box. The dipole is the whole cell's, and is positive where its positive end is on top. Bader's charges are left out where their basins were doubtful, and on a slab with covalent bonds between like atoms, where their signs can mislead. Hirshfeld's are on another scale, and are usually several times smaller. ", "in_order": [{"state": "the surface before the step", "is": "a minimum", "lengths_Å": {"Ge49–Ge55": 2.46}, "stiff_vibrations_per_cm": [2056, 2126], "bonded_neighbours_Å": {"Ge49": "Cl85 2.21, Cl84 2.23, Ge55 2.46, Ge45 2.55", "Ge55": "H78 1.54, Ge53 2.44, Ge38 2.46, Ge49 2.46"}, "hirshfeld_charges_e": {"Ge49": 0.21, "Ge55": 0.07}, "gap_eV": {"r²SCAN+rVV10": 1.72, "HSE06-D3(BJ)": 2.11}, "band_edges_from_the_vacuum_eV": {"r²SCAN+rVV10": {"highest_filled": -5.36, "lowest_empty": -3.64}, "HSE06-D3(BJ)": {"highest_filled": -5.55, "lowest_empty": -3.44}}, "dipole_e_Å": -0.33}, {"state": "the arriving gas", "is": "a molecule of HCl", "lengths_Å": {"Cl87–H88": 1.28}, "stiff_vibrations_per_cm": [2979], "bonded_neighbours_Å": {"Cl87": "H88 1.28", "H88": "Cl87 1.28"}, "hirshfeld_charges_e": {"Cl87": -0.11, "H88": 0.11}, "homo_lumo_gap_eV": {"r²SCAN+rVV10": 7.79, "HSE06-D3(BJ)": 8.3}}, {"state": "the adsorbed complex", "is": "a minimum off the path, the lowest that was found with the gas whole, which may lie at another site", "energy_eV": -0.3, "lengths_Å": {"Cl87–H88": 1.29, "H88–Cl84": 2.32, "Cl87–Cl84": 3.59}, "stiff_vibrations_per_cm": [2059, 2127, 2726], "bonded_neighbours_Å": {"Cl84": "Ge49 2.27", "Cl87": "H88 1.29", "H88": "Cl87 1.29"}, "hirshfeld_charges_e": {"Cl84": -0.1, "Cl87": -0.1, "H88": 0.06}, "gap_eV": {"r²SCAN+rVV10": 1.68, "HSE06-D3(BJ)": 2.07}, "dipole_e_Å": -0.5}, {"state": "the path's start", "is": "a minimum", "energy_eV": 0.09, "lengths_Å": {"Ge49–Cl87": 2.99, "Ge55–H88": 2.88, "Cl87–H88": 1.3, "Ge49–Ge55": 4.31}, "other_bonds_since_the_reactants": "Ge45–Ge55 formed, and Ge45–Ge49 parted"}, {"state": "the saddle", "is": "a saddle", "energy_eV": 1.24, "lengths_Å": {"Ge49–Cl87": 2.6, "Ge55–H88": 1.97, "Cl87–H88": 1.42, "Ge49–Ge55": 4.44}, "angles_deg": {"H88–Cl87–Ge49": 85, "Ge55–Ge49–Cl87": 48, "Cl87–H88–Ge55": 158, "Ge49–Ge55–H88": 27}, "stiff_vibrations_per_cm": [1925, 2068], "bonded_neighbours_Å": {"Ge49": "Cl85 2.23, Cl84 2.23, Cl87 2.60", "Ge55": "H78 1.57, H88 1.97, Ge53 2.43, Ge38 2.45", "Cl87": "H88 1.42, Ge49 2.60", "H88": "Cl87 1.42, Ge55 1.97"}, "hirshfeld_charges_e": {"Ge49": 0.23, "Ge55": -0.02, "Cl87": -0.01, "H88": 0.03}, "gap_eV": {"r²SCAN+rVV10": 0.57, "HSE06-D3(BJ)": 0.84}, "dipole_e_Å": -0.88, "other_bonds_since_the_reactants": "Ge45–Ge49 parted"}, {"state": "the path's end", "is": "a minimum", "energy_eV": 0.07, "lengths_Å": {"Ge49–Cl87": 2.24, "Ge55–H88": 1.52, "Cl87–H88": 3.11, "Ge49–Ge55": 4.17}, "stiff_vibrations_per_cm": [2114, 2126, 2155], "bonded_neighbours_Å": {"Ge49": "Cl87 2.24, Cl85 2.25, Cl84 2.26", "Ge55": "H88 1.52, H78 1.53, Ge53 2.41, Ge38 2.45", "Cl87": "Ge49 2.24", "H88": "Ge55 1.52"}, "hirshfeld_charges_e": {"Ge49": 0.21, "Ge55": 0.11, "Cl87": -0.18, "H88": -0.07}, "gap_eV": {"r²SCAN+rVV10": 0.81, "HSE06-D3(BJ)": 1.11}, "dipole_e_Å": -1.07, "other_bonds_since_the_reactants": "Ge45–Ge49 parted"}]}, "structures": {"about": "Positions in Å of the reacting groups and the atoms that hold them, with the vacuum along +z. The minima and saddles are r²SCAN+rVV10's. The slab is periodic in its plane, so two bonded atoms may be printed a cell apart.", "the path's start": "Ge38 4.13 4.11 13.23; Ge45 5.74 0.22 13.33; Ge49 6.47 -0.63 17.34; Ge53 2.20 1.28 15.11; Ge55 4.46 2.10 14.67; H78 5.12 2.51 16.02; Cl84 5.96 -2.27 18.73; Cl85 8.07 0.38 18.49; Cl87 4.41 1.13 18.60; H88 4.56 1.86 17.54", "the saddle": "Ge38 4.03 4.15 13.30; Ge45 5.96 -0.17 13.06; Ge49 6.52 -0.57 17.16; Ge53 2.04 1.46 15.21; Ge55 4.15 2.65 15.23; H78 3.79 3.76 16.28; Cl84 6.01 -2.22 18.56; Cl85 8.11 0.42 18.36; Cl87 4.71 1.04 18.08; H88 4.76 1.62 16.79", "the path's end": "Ge38 3.98 4.22 13.27; Ge45 6.04 -0.17 13.20; Ge49 5.87 -0.47 16.91; Ge53 1.92 1.42 15.23; Ge55 3.88 2.82 15.28; H78 3.92 3.72 16.51; Cl84 5.93 -2.27 18.26; Cl85 7.64 0.61 17.78; Cl87 4.25 0.68 17.97; H88 5.12 1.93 15.25"}, "notes_on_the_results": {"doubts": ["At the path's start Ge49–Ge55 parted already. No saddle was located for that, and one may lie higher.", "By the path's start, Ge45–Ge49 parted too. The equation doesn't show that, and the energies include it."]}, "run_times": ["search for the lowest product with the learned potential PET-MAD and D3(BJ), 2 runs (86 to 88 atoms): 210 to 342 s each on 16 vCPUs (AMD EPYC).", "relaxations with the learned potential PET-MAD and D3(BJ) (86 atoms): 175 s on 8 vCPUs (AMD EPYC).", "search for the step's paths with the learned potential PET-MAD and D3(BJ) (88 atoms): 2,893 s on 16 vCPUs (AMD EPYC).", "starts for a second search with the learned potential PET-MAD and D3(BJ) (88 atoms): 397 s on 8 vCPUs (AMD EPYC).", "searches for saddles and their ends with a learned potential, and not DFT (88 atoms): 66 s on one shared H100.", "first guesses at the step's saddles with the learned potential PET-MAD and D3(BJ) (88 atoms): 508 s on 16 vCPUs (AMD EPYC).", "relaxations with a learned potential, and not DFT (88 atoms): 29 s on one shared H100.", "checks of the proposed structures with the learned potential PET-MAD and D3(BJ) (88 atoms): 16 s on 8 vCPUs (AMD EPYC).", "single points of a molecule or a capped cluster in HSE06-D3(BJ), ωB97M-V, r²SCAN+rVV10, in a triple-zeta basis, in PySCF, 4 runs (29 to 31 atoms): 477 to 629 s each on 32 vCPUs (AMD EPYC, Intel Xeon).", "single points of a molecule or a capped cluster in HSE06-D3(BJ), ωB97M-V, r²SCAN+rVV10, in a triple-zeta basis, in PySCF (2 atoms): 6 s on 8 vCPUs (AMD EPYC)."]}